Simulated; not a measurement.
{"formula": "BiMnO(AsO4)", "space_group": "P-1", "property": "electric field gradients and quadrupole couplings", "method": {"name": "r²SCAN+U (U = 1.7 eV on Mn)", "program": "dft", "known_error": "In our tests on 74 crystals, none a known magnet or with a U, 83 quadrupole couplings lay typically 10% from the measured ones, but small ones can be far off, and in four salts with nearly degenerate d orbitals Fe's Mössbauer splittings were mostly 1.6 to 3 times too large."}, "notes": ["The gradients are for atoms at rest. Vzz is the tensor's principal value of largest size. A coupling is the size of eQVzz/h, for the isotope's tabulated quadrupole moment Q (Stone, IAEA, INDC(NDS)-0833, 2021, and for Bi arXiv:2503.19488). A site's number counts its element's sites in the structure's order. The gradients are calculated with harder PAW data than usual, which can change the gradients at elements other than Bi by about a tenth.", "Spin–orbit coupling is left out, which can move the gradients at and beside Bi. In our tests it moved some heavy elements' by next to nothing, and Bi's in Bi₂Se₃ by over half.", "The gradients are those of the magnetic state, whose order, uneven filling of the orbitals or slight distortion can give a site a gradient or an asymmetry that the structure's symmetry forbids. Where it makes a site's atoms differ, the largest is given. An NQR line leaves out the hyperfine field of that order, which would split it.", "The remaining notes are on the crystal's structure and ground state.", "In our tests on oxides of divalent Mn or Ni, the gap in r²SCAN with a U was mostly too narrow, by up to 1.8 eV.", "With spin–orbit coupling a gap in r²SCAN+U is usually too narrow, so it needn't be nearer the real one than the gap without.", "r²SCAN+U can choose the wrong magnetic order, or give one to a crystal that really has none."], "caution": "The crystal's structure or ground state is in some doubt; see the notes after the results.", "structure": {"cell": {"a": 5.383, "b": 6.922, "c": 6.917, "alpha": 109.42, "beta": 96.45, "gamma": 109.05}, "sites": [["Bi", "2i", 0.0881, 0.027, 0.2565], ["Mn", "2i", 0.3269, 0.7159, 0.8669], ["As", "2i", 0.3489, 0.6193, 0.3224], ["O", "2i", 0.0967, 0.3752, 0.2828], ["O", "2i", 0.2218, 0.7245, 0.1637], ["O", "2i", 0.2637, 0.0469, 0.003], ["O", "2i", 0.3679, 0.407, 0.7397], ["O", "2i", 0.429, 0.7917, 0.5819]], "relaxed_in": "r²SCAN+U (U = 1.7 eV on Mn)", "starting_structure": "a calculated one from the Materials Project"}, "values": {"sites": {"Bi": {"Vzz_1e21_V_per_m2": -76.4, "asymmetry": 0.4, "Vzz_axis": "towards a neighbouring O", "isotope": "209Bi", "quadrupole_coupling_size_MHz": 780, "highest_NQR_line_MHz": 128}, "Mn": {"Vzz_1e21_V_per_m2": 2.6, "asymmetry": 0.05, "isotope": "55Mn", "quadrupole_coupling_size_MHz": 20.7, "highest_NQR_line_MHz": 6.22}, "As": {"Vzz_1e21_V_per_m2": -2.95, "asymmetry": 0.79, "isotope": "75As", "quadrupole_coupling_size_MHz": 22.2, "highest_NQR_line_MHz": 12.2}, "O1": {"Vzz_1e21_V_per_m2": 12.6, "asymmetry": 0.53, "isotope": "17O", "quadrupole_coupling_size_MHz": 7.81, "highest_NQR_line_MHz": 2.23}, "O2": {"Vzz_1e21_V_per_m2": 12.4, "asymmetry": 0.5, "isotope": "17O", "quadrupole_coupling_size_MHz": 7.69, "highest_NQR_line_MHz": 2.21}, "O3": {"Vzz_1e21_V_per_m2": 5.92, "asymmetry": 0.67, "isotope": "17O", "quadrupole_coupling_size_MHz": 3.67, "highest_NQR_line_MHz": 1.02}, "O4": {"Vzz_1e21_V_per_m2": 12.9, "asymmetry": 0.32, "isotope": "17O", "quadrupole_coupling_size_MHz": 7.99, "highest_NQR_line_MHz": 2.35}, "O5": {"Vzz_1e21_V_per_m2": 12.0, "asymmetry": 0.32, "isotope": "17O", "quadrupole_coupling_size_MHz": 7.41, "highest_NQR_line_MHz": 2.18}}}, "ground_state": {"method": "r²SCAN+U", "program": "dft", "energy_above_hull_meV_per_atom": 0, "magnetic_order": "antiferromagnetic"}, "notes_on_the_results": {"notes": ["By Löwdin's projections, Bi's p orbital along the axis of Vzz holds 0.69 electrons, and the two across it 0.49 each on average. These counts move charge from anions to cations, so they compare only between sites with like neighbours, and to about 0.03 electron. In our tests an imbalance of under 0.2 electron followed the gradient poorly.", "The remaining notes are on the crystal's structure and ground state.", "The ground state's band edges weren't searched for again with spin–orbit coupling, so its gap with that may be too wide."]}, "run_times": {"this_property": ["r²SCAN+U single point with electric field gradients (32 atoms, 105 k-points, spin-polarised, 800 eV cutoff): 4.1 min on 16 vCPUs (Intel Xeon).", "r²SCAN+U single point (32 atoms, 105 k-points, spin-polarised): 2.4 min on 16 vCPUs (AMD EPYC).", "Together these used 1.7 vCPU-hours."]}}